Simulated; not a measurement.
{"formula": "Ca3EuN2I2", "space_group": "Pm", "property": "Mössbauer parameters", "of": {"nucleus": "151Eu"}, "method": {"name": "r²SCAN", "program": "dft", "known_error": "In our tests its isomer shifts missed 26 measured ones by 1.3 mm/s on average, of a range of 14."}, "notes": ["The parameters are for atoms at rest. Velocities are for the γ ray of 21.54 keV. The coupling is eQVzz, for the ground level's tabulated quadrupole moment Q of +903 mb (Stone, IAEA, INDC(NDS)-0833, 2021).", "The isomer shift is against EuF₃, from the density at the nucleus by a straight line that is fitted to the measured shifts of 26 sites. It spreads the shifts of Eu(II) about half as widely again as they are measured. For Eu(III) it has held only in oxides and a fluoride. Beside Cl and Br, r²SCAN left that ion partly divalent, and its shift 4 mm/s too low. We haven't compared this nucleus's calculated couplings with measured ones.", "Spin–orbit coupling is left out, which can move the gradients at and beside Eu and I. In our tests it moved some heavy elements' by next to nothing, and Bi's in Bi₂Se₃ by over half.", "The gradients are those of the magnetic state, whose order, uneven filling of the orbitals or slight distortion can give a site a gradient or an asymmetry that the structure's symmetry forbids.", "The remaining notes are on the crystal's structure and ground state.", "r²SCAN can make the volume of a compound of divalent Eu 5% too small.", "r²SCAN puts europium's filled 4f states too high, so the real gap may be much wider than r²SCAN's.", "The ground state's two gaps alone don't show whether spin–orbit coupling has inverted the bands.", "With spin–orbit coupling a gap in r²SCAN is usually too narrow, unless the bands are inverted, so it needn't be nearer the real one than the gap without.", "r²SCAN can choose the wrong magnetic order, or give one to a crystal that really has none."], "values": {"sites": {"Eu": {"isomer_shift_mm_per_s": -8.7, "quadrupole_coupling_mm_per_s": 8.32, "Vzz_1e21_V_per_m2": 6.62, "asymmetry": 0.15, "Vzz_axis": "at 59° to its shortest bond (to N)"}}}, "structure": {"cell": {"a": 6.635, "b": 3.825, "c": 7.696, "beta": 106.78}, "sites": [["Ca", "1a", 0, 0, 0], ["Ca", "1a", 0.4408, 0, 0.3295], ["Ca", "1b", 0.4969, 0.5, 0.0026], ["Eu", "1b", 0.9443, 0.5, 0.3365], ["N", "1a", 0.7185, 0, 0.1669], ["N", "1b", 0.2214, 0.5, 0.1659], ["I", "1a", 0.2257, 0, 0.6774], ["I", "1b", 0.7186, 0.5, 0.6711]], "relaxed_in": "r²SCAN", "starting_structure": "a calculated one, made by putting other elements into a structure from the Materials Project or the Crystallography Open Database and relaxing it with the learned potential PET-OMat"}, "ground_state": {"method": "r²SCAN", "program": "dft", "energy_above_hull_meV_per_atom": 12, "magnetic_order": "ferromagnetic"}, "notes_on_the_results": {"notes": ["No hyperfine field is given, since in our tests at Eu and Gd its contact part was 3 to 8 times the whole measured field.", "The remaining notes are on the crystal's structure and ground state.", "Another structure of this formula, one from OQMD in space group P3m1, lies 7 meV per atom below the crystal."]}, "run_times": {"this_property": ["r²SCAN single point with electric field gradients (8 atoms, 240 k-points, spin-polarised): 46 s on 16 vCPUs (Intel Xeon)."]}}